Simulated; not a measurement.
{"formula": "CaTa6Sn6", "space_group": "P6/mmm", "property": "electric field gradients and quadrupole couplings", "method": {"name": "r²SCAN", "program": "dft", "known_error": "In our tests on 74 crystals, 83 quadrupole couplings of various elements lay typically 10% from the measured ones, and within 25% four times in five, though small ones can be far off."}, "notes": ["The gradients are for atoms at rest. Vzz is the tensor's principal value of largest size. A coupling is the size of eQVzz/h, for the isotope's tabulated quadrupole moment Q (Stone, IAEA, INDC(NDS)-0833, 2021). A site's number counts its element's sites in the structure's order.", "Spin–orbit coupling is left out, which can move the gradients at and beside Ta and Sn. In our tests it moved some heavy elements' by next to nothing, and Bi's in Bi₂Se₃ by over half.", "The remaining notes are on the crystal's structure and ground state.", "r²SCAN puts grey tin, the reference for Sn, about 0.1 eV per atom too far below white tin, the metal (against the real difference in Mehl et al., arXiv:2010.07168). So a metal's formation energy can be about 0.1 eV too high for each Sn atom, as our fit to measured intermetallics also finds, with a wide scatter. That changes its energy above the hull only where elemental Sn is a competing phase."], "caution": "Some of these results are doubtful; see the notes after them.", "structure": {"cell": {"a": 5.761, "c": 9.669}, "sites": [["Ca", "1a", 0, 0, 0], ["Ta", "6i", 0.5, 0, 0.2506], ["Sn", "2c", "1/3", "2/3", 0], ["Sn", "2d", "1/3", "2/3", 0.5], ["Sn", "2e", 0, 0, 0.3131]], "relaxed_in": "r²SCAN", "starting_structure": "a guess, made by putting other elements into another crystal's structure, and relaxing or resizing it with learned potentials"}, "values": {"sites": {"Ca": {"Vzz_1e21_V_per_m2": -1.18, "asymmetry": 0.0, "Vzz_axis": "along c (towards a neighbouring Sn)", "isotope": "43Ca", "quadrupole_coupling_size_MHz": 1.16, "highest_NQR_line_MHz": 0.249}, "Ta": {"Vzz_1e21_V_per_m2": 31.2, "asymmetry": 0.97, "isotope": "181Ta", "quadrupole_coupling_size_MHz": 2388, "highest_NQR_line_MHz": 460}, "Sn1": {"Vzz_1e21_V_per_m2": -17.3, "asymmetry": 0.0}, "Sn2": {"Vzz_1e21_V_per_m2": -23.3, "asymmetry": 0.0}, "Sn3": {"Vzz_1e21_V_per_m2": 27.2, "asymmetry": 0.0}}}, "ground_state": {"method": "r²SCAN", "program": "dft", "energy_above_hull_meV_per_atom": 21, "magnetic_order": "none"}, "notes_on_the_results": {"notes": ["At Ta, Sn1, Sn2 and Sn3, a coarser mesh of k-points may change the gradient by up to a quarter, or by 0.04 × 10²¹ V/m² where it is small.", "Where the asymmetry is near 1, Vzz's sign and axis say little."]}, "run_times": {"this_property": ["r²SCAN single point with electric field gradients (13 atoms, 847 k-points): 11 s on 16 vCPUs (AMD EPYC).", "r²SCAN single point with electric field gradients (13 atoms, 405 k-points): 24 s on 4 vCPUs (AMD EPYC).", "Together these used 4.5 vCPU-minutes."]}}